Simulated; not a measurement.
{"formula": "La3Mg3Co2", "space_group": "C2/m", "property": "magnetic ground state among collinear orders", "method": {"name": "r²SCAN", "program": "dft", "known_error": "On metals of V to Ni other than oxides and halides in our tests, it told rightly whether a magnet has a net moment or is an antiferromagnet in 82 of 96, made strong magnets' net moments 14% too large on average, and gave moments to 13 of 22 that have no magnetic order. Its competing phases and elements may have used any of our builds. Put on one zero, their energies agreed within 0.13 meV per atom in nine of ten, but about one magnetic run in fifty ended in another state."}, "notes": ["The moments are spins alone, and a site's is that within a sphere whose radius is about 0.4 of its atom's shortest bond.", "A label such as La2 counts that element's sites, in the structure's order.", "r²SCAN puts the magnetic metals Cr, Fe and Co too low in energy beside many of their compounds, so one that has been made can seem unstable, most of all where that element is among its competing phases.", "Plain r²SCAN's moments in the antiferromagnetic metals that we tested were about right where the measured ones are large, but 1 to 2 μB too high where those are about 2 μB or less. Plain r²SCAN also gives moments, small or large, to many metals that have no magnetic order."], "caution": "Some of these results are doubtful; see the notes after them.", "structure": {"cell": {"a": 17.721, "b": 4.529, "c": 5.176, "beta": 100.95}, "sites": [["La", "2a", 0, 0, 0], ["La", "4i", 0.1698, 0, 0.5989], ["Mg", "2d", 0, 0.5, 0.5], ["Mg", "4i", 0.3614, 0, 0.9352], ["Co", "4i", 0.2212, 0, 0.0485]], "relaxed_in": "r²SCAN", "starting_structure": "a calculated one from the Alexandria database"}, "values": {"magnetic_order": "antiferromagnetic", "kind_of_order_is_decided_in_this_method": true, "net_moment_μB_per_formula_unit": 0.0, "site_moments_μB": {"La2": [0.04, -0.04], "Co": [0.95, -0.95]}, "list_of_orders": [{"order": "the ground state's order (spins opposed in none of the Co–Co pairs at 2.57 Å, all at 5.12 Å and all at 7.76 Å)", "energy_meV_per_magnetic_atom": -6.1}, {"order": "spins opposed in none of the Co–Co pairs at 2.57 Å, none at 5.12 Å and all at 7.76 Å", "energy_meV_per_magnetic_atom": -0.8}, {"order": "spins opposed in none of the Co–Co pairs at 2.57 Å, all at 5.12 Å and none at 7.76 Å", "energy_meV_per_magnetic_atom": -0.4}, {"order": "parallel spins", "energy_meV_per_magnetic_atom": 0}, {"order": "spins opposed in all of the Co–Co pairs at 2.57 Å, none at 5.12 Å and all at 7.76 Å (0.2 μB on Co)", "energy_meV_per_magnetic_atom": 37}]}, "ground_state": {"method": "r²SCAN", "program": "dft", "energy_above_hull_meV_per_atom": 100}, "notes_on_the_results": {"notes": ["By their coarse meshes of k-points, the list's energies can be several meV off.", "Spins are parallel out to 4.53 Å, and opposed in all of the Co–Co pairs at 5.12 Å and in all at 5.18 Å.", "This is the lowest state found from 14 collinear starts. The list's distances and energies, per Co, are from rougher runs with fewer k-points, on the structure relaxed from parallel spins. With the full k-points, and relaxed only where that promised a gain, this state lies 6.8 meV per Co below parallel spins. Relaxing this order promised next to no gain, so its structure is the one to which the parallel start relaxed. The list leaves out further states, from +15.3 up."]}}